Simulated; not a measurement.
{"formula": "Sr2Ag6Al3", "space_group": "R-3c", "property": "relaxed structure and formation energy", "method": {"name": "r²SCAN", "program": "dft", "known_error": "On alloys and other crystals with few anions or none in our tests, it missed measured formation enthalpies by 0.05 eV per atom and volumes by 1.5% on average. Its competing phases and elements may have used any of our builds. Put on one zero, their energies agreed within 0.13 meV per atom in nine of ten, but about one magnetic run in fifty ended in another state."}, "notes": ["A learned potential took the relaxation's first steps, and DFT finished it. No distortion of lower symmetry was looked for, except any that an order of spins or orbitals brings, so the crystal may be unstable against one.", "The hull is built from a list of measured and predicted phases of these elements, in the same method. Most of those were relaxed by a learned potential and then loosely by DFT, which in a few left the potential's cell as it was.", "In our tests the cohesive energies of 22 transition metals missed by 0.4 eV per atom on average, and a compound carries its elements' errors in proportion.", "The states at the Fermi level are averaged over about 0.1 eV.", "The formation energy is relative to fcc Sr (ferromagnetic in r²SCAN, unlike the real metal; the moments lower that metal by about 8 meV per Sr atom), fcc Ag and fcc Al.", "Our list of phases has no other structure of this formula, so none was compared."], "structure": {"cell": {"a": 8.517, "c": 22.253}, "sites": [["Sr", "12c", 0, 0, 0.0911], ["Ag", "36f", 0.0182, 0.3716, 0.3482], ["Al", "18e", 0.188, 0, 0.25]], "relaxed_in": "r²SCAN", "before_relaxation": {"source": "a guess, made by putting other elements into another crystal's structure, and relaxing or resizing it with learned potentials", "space_group": "R-3c", "cell": {"a": 8.557, "c": 22.032}, "sites": [["Sr", "12c", 0, 0, 0.0922], ["Ag", "36f", 0.0168, 0.3706, 0.3481], ["Al", "18e", 0.1855, 0, 0.25]]}}, "values": {"formation_energy_eV_per_atom": -0.286, "energy_above_hull_meV_per_atom": 0, "cohesive_energy_eV_per_atom": 3.16, "band_gap_eV": 0.0, "states_at_fermi_level_per_eV_per_atom": 0.34, "unenhanced_sommerfeld_coefficient_mJ_per_K2_per_mol_of_atoms": 0.79, "density_g_per_cm3": 6.44, "volume_Å3_per_atom": 21.18, "magnetic_order": "none", "dimensions_of_bonding": 3, "is_polar": false, "nearest_neighbours_Å": {"Ag–Al": 2.65, "Sr–Ag": 3.29}, "neighbours": {"Sr": "12 Ag at 3.29 to 3.69 Å, 6 Al (3 at 3.62 and 3 at 3.88 Å) and 1 Sr at 4.05 Å", "Ag": "3 Al (1 at 2.65, 1 at 2.66 and 1 at 2.81 Å), 4 Ag (2 at 2.92, 1 at 2.98 and 1 at 3.06 Å) and 4 Sr at 3.29 to 3.69 Å", "Al": "6 Ag (2 at 2.65, 2 at 2.66 and 2 at 2.81 Å), 2 Al at 2.77 Å and 2 Sr at 3.62 Å"}, "lowest_mixture_of_other_formulas": [{"formula": "SrAg3Al2", "space_group": "Pnma", "share_of_atoms": 0.818, "formation_energy_eV_per_atom": -0.276, "structure_is_by_analogy": true}, {"formula": "SrAg5", "space_group": "P6/mmm", "share_of_atoms": 0.091, "formation_energy_eV_per_atom": -0.181, "structure_is_from": "the Materials Project"}, {"formula": "SrAg2", "space_group": "Imma", "share_of_atoms": 0.091, "formation_energy_eV_per_atom": -0.287, "structure_is_from": "the Materials Project"}], "energy_above_that_mixture_meV_per_atom": -18}, "notes_on_the_results": {"notes": ["The relaxed crystal is itself among the listed phases, one built by analogy with a form of Sr₂Au₆Ga₃.", "No lower state came from starting with parallel spins."]}, "run_times": {"relaxation_and_ground_state": ["The learned potential PET-MAD, first guess at the structure, which DFT may not use (22 atoms): 12 s on 4 vCPUs (AMD EPYC).", "r²SCAN single point, 2 runs (22 atoms): 22 s (4×4×4 k-mesh, light settings) and 30 s (3×3×3 k-mesh, spin-polarised) on 4 vCPUs (Intel Xeon).", "r²SCAN single point, 3 runs (22 atoms): from 9 s to 23 s (both of those: 4×4×4 k-mesh, spin-polarised, light settings) on 16 vCPUs (Intel Xeon), summing to 53 s.", "r²SCAN relaxation (22 atoms, 108 k-points, 5 steps): 18 s on 16 vCPUs (Intel Xeon).", "r²SCAN single point with band energies (22 atoms, 100 k-points, bands at 65 k-points): 32 s on 16 vCPUs (Intel Xeon).", "Together these used 32 vCPU-minutes."]}}